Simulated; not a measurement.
{"formula": "Cu2HgSnSe3S", "space_group": "Cm", "property": "point defect", "of": {"defect": "Mg on Cu's site"}, "method": {"name": "HSE06 supercell at one k-point, with the atoms held where r²SCAN left them after a search in PBEsol, and corrected for its size", "program": "VASP 6.6.1, with our DFT code for the band gap and the permittivities, and pydefect 0.10.1 for the correction", "known_error": "Twenty donors' levels were 0.13 eV from measured ones on average, but the eight deeper than 0.1 eV were 0.3 off and the worst 1.2; those tests had no host whose gap r²SCAN closes."}, "notes": ["Charges from +1 to −1 were calculated, in a supercell of 48 atoms whose images lie 10.8 Å apart. There, at one mean-value k-point, away from Γ, VASP relaxed ten defect structures with PBEsol, and then, with r²SCAN, the best at each charge that the defect held. A relaxation stops, often at its first step in the second functional, once it is predicted to gain under 4 meV more in the first or 8 meV in the second, and that gain is counted. One that runs out of steps may have up to 50 meV left. The size correction (after Kumagai and Oba) uses a static permittivity of 16.1 to 18.6 by axis, from our DFT code's perturbation theory with r²SCAN. That functional gives this crystal next to no gap, so the permittivity is a rough one, from a coarse k-mesh that avoids the points of high symmetry.", "A shallow level's depth isn't the hybrid's own, since the model takes its mass and permittivity from the study in r²SCAN.", "The remaining notes are on the crystal's structure and ground state.", "r²SCAN puts Cu's and Ag's filled d levels too high, so such a compound's gap is typically 0.6 to 1.1 eV too narrow, and can close."], "caution": "Some of these results are doubtful; see the notes after them.", "values": {"host_band_gap_eV": 0.41, "stable_charges": [1, 0], "transition_levels": [{"charges": "+1/0", "above_valence_band_eV": 0.41, "below_conduction_band_eV": 0.0, "kind": "shallow donor"}]}, "structure": {"cell": {"a": 8.185, "b": 8.199, "c": 6.979, "beta": 125.59}, "sites": [["Cu", "4b", 0, 0.2354, 0], ["Hg", "2a", 0.4898, 0, 0.4815], ["Sn", "2a", 0.9987, 0, 0.4839], ["Se", "2a", 0.611, 0, 0.1987], ["Se", "4b", 0.1371, 0.2431, 0.7715], ["S", "2a", 0.0982, 0, 0.2107]], "relaxed_in": "r²SCAN", "starting_structure": "a calculated one from the Open Quantum Materials Database"}, "ground_state": {"method": "r²SCAN", "program": "our DFT code", "energy_above_hull_meV_per_atom": 11, "magnetic_order": "none"}, "notes_on_the_results": {"notes": ["VASP then ran HSE06 on two of the defect's structures and on the perfect cell, with the atoms held. Those are the states that were stable in r²SCAN or might become so, and the hybrid hasn't tested any other charge. The valence-band top is the perfect cell's highest level, moved by r²SCAN's step from its k-point to the true top, and the gap of 0.4 eV is HSE06's by our DFT code. Spin–orbit coupling is left out, and may narrow that gap by up to a few tenths of an eV.", "As the Fermi level rises through the gap, the defect's charge goes from +1 to 0. (+1/0) is shallow: no deeper state of its electron was found, and a hydrogen-like model with a calculated band mass of 0.12 free-electron masses binds it by under 0.01 eV. No negative state was found to be stable in the gap.", "Counting from the valence-band top, the study from r²SCAN's energies, in the same gap, has (+1/0) shallow, under 0.01 eV from the conduction-band bottom by a hydrogen-like model.", "At a charge of +1, it has 1 S at 2.45 Å and 3 Se at 2.56 Å, where Cu had 1 S at 2.27 Å and 3 Se at 2.43 Å.", "In HSE06 some of the charge is in a band at a charge of 0, so that state is left out.", "At a charge of −1 the extra electrons spread widely from each of the search's usual starting structures that settled in PBEsol, whose conduction band lies too low. So four distorted starting structures were relaxed again at a k-point where that band lies 0.23 eV higher. None gave a settled structure with those electrons localised in the gap. A DX centre isn't ruled out.", "These further numbers aren't settled. A state at a charge of 0 isn't counted, since some of the charge is in a band. If it is counted, then by HSE06's own states, at +1 and 0, (+1/0) lies 0.97 eV inside the conduction band. The energy of so spread an electron depends on the cell. At its one k-point, the perfect crystal's lowest empty level lies 1.15 eV above the conduction-band bottom, and the electron gains up to 0.11 eV by exchange with itself.", "With so narrow a gap in r²SCAN the bands are far from parabolic, so the band mass is rough, and so is a shallow level's depth. Only the nearest neighbours are listed, so longer bonds may be left out.", "In r²SCAN the crystal's bands meet or nearly do, so its step to the valence-band top is rough."]}, "run_times": {"this_property": ["Our DFT code, r²SCAN single point (8 atoms, 60 k-points): 9 s on 4 vCPUs (Intel Xeon 6975P-C).", "Our DFT code, HSE06 single point with band energies, 2 runs (8 atoms, 75 k-points): 86 s (bands at 5 k-points) and 2.2 min (bands at 3 k-points) on 16 vCPUs (AMD EPYC).", "Our DFT code, HSE06 single point (8 atoms, 75 k-points): 80 s on 16 vCPUs (AMD EPYC).", "Our DFT code, r²SCAN single point with band energies (8 atoms, 100 k-points, bands at 4 k-points): 17 s on 4 vCPUs (Intel Xeon 6975P-C).", "Our DFT code, r²SCAN DFPT permittivity and Born charges with their ground state (8 atoms, 45 k-points): 6.6 min on 4 vCPUs (AMD EPYC 9R45).", "Our DFT code, r²SCAN DFPT Γ-point phonons with their ground state (8 atoms, 45 k-points): 35 min on 4 vCPUs (AMD EPYC 9R45).", "pydefect, finite-size charge corrections, 10 runs: 2 to 3 s each on 4 vCPUs, summing to 27 s.", "Its runs, timed or not, include those on the perfect crystal, and the semilocal search for the defect's structures."]}}